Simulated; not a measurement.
{"material": "amorphous As₄₁Te₅₉", "family": "selector and phase-change alloys", "design": {"base": "Te", "second": "As", "second_percent": 41, "third": null, "third_percent": 0, "fourth": null, "fourth_percent": 0}, "nominal_atomic_percent": {"As": 41.0, "Te": 59.0}, "method": "A learned potential (a NEP) made 4 melts of about 100 atoms at 1400 K. The DFT code then cooled them on r²SCAN+rVV10's own forces, from 1200 to 300 K at 14 K/ps under 0.3 GPa, at Γ, with large-core PAW datasets, a cutoff of 300 eV, a smearing of 0.15 eV, steps of 12 fs and a loose convergence of the electrons. It then relaxed the atoms and the volume at 0 K, with its usual datasets. The load was chosen to bring six trial glasses near their measured densities when a learned potential cooled them. So fast a quench leaves more disorder than a real glass has, and the composition may really crystallise or unmix. The DFT code calculated the cells in r²SCAN+rVV10 at Γ, without spin. A cell counts as relaxed if no force is over 0.15 eV/Å. A learned potential proposes how the ions follow a strain or a field, and directions in which it slides are pinned. That can leave one cell's modulus a fifth too high. The moduli are Voigt's averages, an upper bound. Neighbours are counted within 0.4 Å of the sum of their covalent radii but not across four-membered rings, and their means are over the atoms. The mean bond length averages each kind of bond's median. The formation energy is from the elements' crystals, in the same build and at the same cutoff but on their own k-meshes, with no correction. The electrons' responses are plain r²SCAN's. ε∞ and the Born charges are by perturbation theory, on a shifted 2×2×2 mesh. The spectrum is the DFT code's, of independent electrons on a 2×2×2 mesh, with the empty bands raised by HSE06's shift. Tauc's line is fitted where α is 100,000 to 400,000 per cm. The index is at 1550 nm, from that spectrum alone. The index leaves out the defects' absorption, below the Tauc gap or under 0.25 eV in r²SCAN. From that cut up to the foot of the range of Tauc's fit, or to 0.2 eV above the cut if that is higher, ε₂ is capped by a curve of Tauc's form, (1 − cut/E)², which is scaled to meet the spectrum there, so that ε₂ falls to zero with no step. That shape is a choice. The index's standard error holds the cut and the cap still. A nearly gapless cell's index can be a fifth from the others'. In plain r²SCAN the mean gap of the cells is 0.61 eV at Γ, but 0.49 eV on the spectrum's mesh, so a gap at Γ can overstate a cell's band gap.", "check_against_measurements": "None of these values has been checked against measurements.", "density_g_per_cm3": {"mean": 5.242, "standard_error": 0.033, "cells": 4}, "youngs_modulus_gpa": null, "refractive_index": {"mean": 4.031, "standard_error": 0.072, "cells": 4}, "static_dielectric_constant": {"mean": 22.425, "standard_error": 1.28, "cells": 4}, "tauc_gap_ev": {"mean": 0.813, "standard_error": 0.036, "cells": 4}, "mean_coordination": {"mean": 2.485, "standard_error": 0.013, "cells": 4}, "mean_bond_length_angstrom": {"mean": 2.644, "standard_error": 0.002, "cells": 4}, "formation_energy_ev_per_atom": {"mean": 0.116, "standard_error": 0.002, "cells": 4}, "reuss_lower_bound_on_youngs_modulus_gpa": null, "neighbours": {"As": {"As": {"number": 1.463, "median_distance_angstrom": 2.489}, "Te": {"number": 1.555, "median_distance_angstrom": 2.642}}, "Te": {"As": {"number": 1.081, "median_distance_angstrom": 2.642}, "Te": {"number": 1.034, "median_distance_angstrom": 2.799}}}, "spectrum": {"note": "Near and below the gap it includes the defect states that so fast a quench leaves. There one cell's transition can dominate, and so coarse a mesh can exaggerate it.", "photon_energy_ev": [0.3, 0.8, 1.3, 1.8, 2.3, 2.8, 3.3, 3.8], "epsilon_2": [0.0, 0.369, 5.696, 11.834, 15.793, 15.99, 14.506, 12.732]}, "each_cells_hse06_gap_between_levels_at_gamma_ev": [0.792, 0.933, 0.872, 1.012], "hse06_shift_of_the_spectrum_ev": 0.335, "each_cells_refractive_index": [4.234, 3.909, 3.98, 3.994], "notes_on_the_results": {"why_null": "Values of youngs_modulus_gpa and reuss_lower_bound_on_youngs_modulus_gpa that aren't known to be sound are left out.", "remarks": ["HSE06's highest filled and lowest empty levels at Γ may be a defect's.", "HSE06's shift is how much further apart it puts the six levels on each side of the gap, on average, than r²SCAN does.", "Tauc's line is fitted to the cells' mean r²SCAN spectrum of independent electrons, raised by HSE06's shift, where α is 100,000 to 400,000 cm⁻¹.", "The cells that have a spectrum have a mean density of 5.242 g/cm³.", "The index depends on the place and the shape of its cut. With a linear ramp from 0.2 eV below the cut to 0.2 eV above it, in place of the cap, it would be 4.043."]}, "run_times": ["melt and quench on a learned NEP in LAMMPS, and an anneal on PET-MAD-S 1.6, of which only 4 hot melts are used here, 6 runs (98 to 102 atoms): 855 to 1,251 s each on 4 vCPUs (AMD EPYC, Intel Xeon).", "r²SCAN+rVV10 dynamics in the DFT code, for one of a quench's four stages, 16 runs (98 to 102 atoms): 151 to 280 s each on one H100.", "r²SCAN+rVV10 relaxation, 4 runs (98 to 102 atoms): 379 to 721 s each on 8 vCPUs (Intel Xeon).", "r²SCAN optical spectrum and HSE06 levels in the DFT code, 4 runs (98 to 102 atoms): 221 to 504 s each on 16 vCPUs (AMD EPYC, Intel Xeon).", "r²SCAN+rVV10 elastic constants in the DFT code, with the ions' moves proposed by the learned potential PET-MAD-S 1.6, 4 runs (98 to 102 atoms): 190 to 424 s each on 16 vCPUs (AMD EPYC, Intel Xeon).", "r²SCAN response to a field in the DFT code, 4 runs (98 to 102 atoms): 23 to 33 s each on one H100.", "r²SCAN+rVV10 force constants in the DFT code, along moves proposed by the learned potential PET-MAD-S 1.6, 4 runs (98 to 102 atoms): 171 to 364 s each on 16 vCPUs (AMD EPYC, Intel Xeon)."]}